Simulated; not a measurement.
{"fragment": "Cp", "formula": "C5H5", "covered_by": "CO*, 4 in the cell, or 4.0 a nm²", "abbreviations": {"Cp": "cyclopentadienyl, C5H5"}, "face": "Rh(111)", "about": "Part of a network of reactions for the thermal atomic layer deposition of Rh on itself. The slab was cut from the crystal at rev-vdW-DF2's lattice (a = 3.811 Å), and is 6.6 Å thick, with its lowest 50% of atoms held. In rev-vdW-DF2's tests of this slab with Cl, CO and an adatom, a finer k-mesh than the energies' moved an energy of adsorption by up to 0.01 eV (0.6%), a wider cell (where the site was the same) by 0.04 eV (2.1%), and more held layers by 0.06 eV (3.0%), where the percentages are of those energies' mean size. The clean slab has no moment in rev-vdW-DF2, but r²SCAN+rVV10 has a magnetic state that is 3 meV an atom lower, which isn't used.", "method": "Plane-wave PAW DFT in our DFT code. rev-vdW-DF2 made the structures and vibrations, from starts that learned potentials proposed, and r²SCAN+rVV10, optB88-vdW and RPBE are single points on those structures. optB88-vdW is close kin to rev-vdW-DF2, so their agreement shows little. RPBE has no dispersion, so it binds large fragments too weakly, to the slab and to each other. A star marks what is adsorbed. Energies are electronic, with no zero-point energy unless they say so. PET-MAD ran with D3 dispersion. The slab is Rh64, with its lowest 32 atoms held, in a cell of 1.01 nm² by 22.5 Å, with a dipole correction. Its k-mesh is 2×2 shifted for structures and 3×3 shifted for energies, which are extrapolated from a Gaussian smearing of 0.2 eV. Each energy had a search for lower electronic states. rev-vdW-DF2's also tested for a magnet, and the other methods have spin only where it found one. In a bond or a structure the slab's atoms are marked (s) and the layer's (l), and z is from the slab's highest atom under the layer alone. Atoms count as bonded within 1.22 times the sum of their covalent radii plus 0.1 Å, and hollows of different stacking aren't told apart. Wavenumbers are with the slab held still, so by the reduced mass the stretch of a bond to one of its atoms is too low, by up to about half where that atom is much the lighter. The layer is held still too, so the stretch of a heavy atom's bond to one of its light atoms can be several times too low. The layer's copies are spectators, and whatever the equation names is added to them. Every structure has that same count, which stay whole on the slab but are arranged anew, and its energy is taken against the layer alone, as its own search arranged it, which needn't be the lowest way. What is added can squeeze the spectators into the rest of a small cell, which can cost more than on a wide face at this coverage. Only a metal atom that is added, bare or in a complex, may bond to spectators, and not if one of its ligands is their like. Any other bond to one counts as another species, and so as another step. Whether such a layer would form, or last at a process's temperature, isn't tested here.", "the_layer_alone_in_rev-vdW-DF2": {"copies_by_their_bonds": {"C to 3 Rh": 4}}, "known_errors": ["Against 9 binding energies of H, O and small molecules on Ru, Rh and Ir, derived from measurements, the mean absolute error was 0.33 eV (29% of the mean size) in rev-vdW-DF2, 0.49 (43%) in r²SCAN+rVV10, 0.33 (29%) in optB88-vdW and 0.29 (25%) in RPBE. In rev-vdW-DF2, all of them were too strong. RPBE's error is mostly that of NH₃ and two alkanes, which it binds too weakly or not at all. In rev-vdW-DF2, 7 differences between them of over 0.2 eV (0.61 on average) were 25% off, and 100% had the right sign. So rev-vdW-DF2 missed our pass mark (0.2 eV and 25%, with differences under 50% off and 85% right in sign). Trends between faces are barely tested. No measured case had a halogen, a precursor or a large ligand, or was on Mo or a compound.", "That check is of clean faces. Among spectators only two values were checked, water's binding among O on Ru and CO's barrier to burning among O on Rh (with 0.44 of a layer, against the measured 0.5), and the mean absolute error was 0.18 eV (20% of the mean size) in rev-vdW-DF2, 0.33 (37%) in r²SCAN+rVV10, 0.18 (21%) in optB88-vdW and 0.27 (30%) in RPBE. These are too few for a pass.", "A lower arrangement may exist. A fragment that is no step's reactant has seldom had such a start.", "Of 161 random states and tops on covered faces, a search twice as long from another seed found one lower by over 0.1 eV for 29 (18%), by 1.12 eV at most, and only a higher one for 25. It found one for 1 of the 2 that had none.", "In 14 random cases with no spin in the narrower cells, VASP's r²SCAN+rVV10 gave the saddles' heights over their two ends within 0.008 eV of this program's on average (1.0% of their mean size), and 0.04 eV at worst."], "search": "The learned potential PET-MAD relaxed 56 starts, and then 32 changes to the lowest. Some were set aside, as it broke up (2 starts). Another learned potential relaxed the lowest again. DFT relaxed 6 of the proposed structures. The given state is from one that was taken from the path of a step.", "reaction": "5 CH4(g) → (Cp)* + 7.5 H2(g)", "its_energy_eV": {"covered": {"rev-vdW-DF2": 3.32, "r²SCAN+rVV10": 3.71, "optB88-vdW": 3.38, "RPBE": 5.49, "range": "2.17 eV, 55% of their mean size (0.39 eV without RPBE)", "signs": "agree"}, "clean": {"rev-vdW-DF2": 3.6, "r²SCAN+rVV10": 4.01, "optB88-vdW": 3.69, "RPBE": 5.55}}, "rise_from_the_clean_face_eV": {"rev-vdW-DF2": -0.28, "r²SCAN+rVV10": -0.3, "optB88-vdW": -0.32, "RPBE": -0.05, "range": "0.27 eV, 114% of their mean size (0.04 eV without RPBE)", "signs": "agree"}, "in_rev-vdW-DF2": {"bonded": "C to 1 Rh (×5)", "bonded_on_the_clean_face": "C to 1 Rh (×5)", "bonds_to_the_slab_Å": {"C1–Rh(s)": [2.19], "C3–Rh(s)": [2.22], "C5–Rh(s)": [2.12], "C7–Rh(s)": [2.21], "C9–Rh(s)": [2.22]}, "own_bonds_Å": {"C1–C3": 1.44, "C3–C5": 1.48, "C5–C7": 1.48, "C1–C9": 1.48, "C7–C9": 1.43}, "bader_charge_e": 0.04, "bader_charges_e": {"C1": -0.08, "C3": -0.09, "C5": -0.08, "C7": -0.08, "C9": -0.09}, "work_function_eV": {"the_layer_alone": 6.57, "with_it": 5.74}, "wavenumbers_cm-1": "116 128 137 310 348 366 569 596 757 757 805 818 822 900 906 924 949 978 1028 1041 1223 1258 1287 1330 1355 3048 3079 3093 3098 3108", "to_the_nearest_spectators_Å": ["H8–O(l) 2.64", "H10–O(l) 2.71", "H6–O(l) 2.75"], "structure_Å": "C1 0.00 0.00 2.14; H2 0.60 -0.82 2.55; C3 0.41 1.37 2.10; H4 1.38 1.73 2.47; C5 -0.78 2.24 2.05; H6 -0.80 3.20 2.58; C7 -1.94 1.33 2.11; H8 -2.91 1.65 2.50; C9 -1.48 -0.03 2.14; H10 -2.04 -0.87 2.55; Rh(s) 0.60 0.47 0.08; Rh(s) -0.75 2.78 -0.01; Rh(s) -2.13 0.47 0.08; O(l) -3.46 4.23 2.64; O(l) -0.90 -3.32 2.57; O(l) -0.64 5.94 2.57"}, "run_times": ["a search for a fragment's layers with the learned potential PET-MAD (104 atoms): 1,546 s on 16 vCPUs (AMD EPYC).", "anneals by molecular dynamics, and relaxations with a learned potential, and not DFT (72 atoms): 79 s on one shared H100.", "relaxations with a learned potential, and not DFT, 2 runs (72 to 82 atoms): 1 to 3 s each on one shared H100.", "rev-vdW-DF2 relaxation of a slab in our DFT code, 10 runs (72 to 82 atoms): 45 to 282 s each on 16 vCPUs (AMD EPYC, Intel Xeon).", "rev-vdW-DF2 single point on a slab in our DFT code, with a search for lower electronic states, 4 runs (72 to 82 atoms): 38 to 587 s each on 16 vCPUs (AMD EPYC, Intel Xeon).", "a search for a fragment's poses with the learned potential PET-MAD (74 atoms): 224 s on 16 vCPUs (AMD EPYC).", "a search for a fragment's poses among spectators with the learned potential PET-MAD (82 atoms): 277 s on 16 vCPUs (Intel Xeon).", "r²SCAN+rVV10 single point on a slab in our DFT code, with a search for lower electronic states, 2 runs (72 to 82 atoms): 237 to 355 s each on 16 vCPUs (Intel Xeon).", "optB88-vdW single point on a slab in our DFT code, with a search for lower electronic states, 2 runs (72 to 82 atoms): 53 to 73 s each on 16 vCPUs (AMD EPYC, Intel Xeon).", "RPBE single point on a slab in our DFT code, with a search for lower electronic states, 2 runs (72 to 82 atoms): 69 to 107 s each on 16 vCPUs (Intel Xeon).", "rev-vdW-DF2 force constants of an adsorbate by finite differences in our DFT code, 2 runs (82 atoms): 509 to 1,283 s each on 16 vCPUs (Intel Xeon)."]}